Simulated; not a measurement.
{"formula": "ZrSi2", "space_group": "Cmcm", "property": "dilute substitutional solute", "of": {"solute": "Mo"}, "method": {"name": "r²SCAN supercell, relaxed in a fixed cell and corrected for its strain", "program": "dft", "known_error": "In pure non-magnetic metals, plain r²SCAN missed 22 measured heats of solution by 0.13 eV on average and up to 0.5, 32 changes of volume by 0.6 Å³ and up to 3.8, with transition metals' the worst, and 18 bindings with a vacancy by 0.07 eV and up to 0.2, and all three heats at saturation were 0.3 to 0.7 eV too high; no compound was checked."}, "notes": ["One atom of Mo took the place of one of Zr or Si in a supercell of 54 atoms that repeats every 9.3 Å, and the atoms were relaxed in the fixed cell. Each of three unlike sites was calculated.", "No site between the atoms was calculated. Each relaxation kept its starting symmetry, so a lower form with less would have been missed. Zero-point motion and the entropy of vibrations are left out.", "An element's sites are numbered in the order in which the structure lists them."], "structure": {"cell": {"a": 3.687, "b": 14.87, "c": 3.666}, "sites": [["Zr", "4c", 0, 0.1059, 0.25], ["Si", "4c", 0, 0.4483, 0.25], ["Si", "4c", 0, 0.7497, 0.25]], "relaxed_in": "r²SCAN", "starting_structure": "a measured one from the Crystallography Open Database"}, "values": {"replaces": "Zr", "heat_of_solution_from_its_element_eV": 0.31, "chemical_potential_of_the_replaced_atom_for_that_heat_from_its_element_eV": -1.97, "heat_of_solution_at_saturation_eV": 1.72, "change_of_volume_Å3_per_solute_atom": -7.8}, "ground_state": {"method": "r²SCAN", "program": "dft", "energy_above_hull_meV_per_atom": 0, "magnetic_order": "none"}, "notes_on_the_results": {"notes": ["Its heat of solution on Zr is 0.31 eV, counted from bcc Mo (space group Im-3m). That is for the growth of the host that favours the solute most, with a chemical potential, counted from the element at 0 K, of −1.97 eV for Zr, in equilibrium with elemental Si. It would be 1.76 eV on Si1 and 2.69 eV on Si2, in the growth that favours each. At saturation the heat on Zr is 1.72 eV, with chemical potentials, counted from the elements at 0 K, of −1.39 eV for Mo and −1.95 eV for Zr, in equilibrium with solid MoSi₂ from the Materials Project. The higher that is, the less dissolves.", "Relaxing moves the nearest atoms: 10 Si by 0.05 Å inwards on average. By the cell's stress and the host's bulk modulus, each atom of Mo would shrink the crystal by 7.8 Å³, or 46% of a mean atom's volume. For the fixed cell's strain, 0.02 eV has been taken off its energy there. The Mo has next to no moment."]}, "run_times": {"this_property": ["Choice of a supercell: 2 s on 16 vCPUs (Intel Xeon).", "r²SCAN single point, 3 runs (6 atoms, 1,728 k-points): 17 to 21 s each on 4 vCPUs (AMD EPYC), summing to 55 s.", "r²SCAN single point, 6 runs (54 atoms): from 31 s (16 k-points, spin-polarised) to 3.8 min (192 k-points, spin-polarised) on 16 vCPUs (AMD EPYC), summing to 8.6 min.", "r²SCAN relaxation in a fixed cell, 7 runs (54 atoms, 16 k-points): from 25 s (5 steps) to 74 s (spin-polarised, 6 steps) on 16 vCPUs (AMD EPYC), summing to 4.3 min.", "Together these used 3.5 vCPU-hours.", "Its runs, timed or not, include those on the perfect crystal, but not any shared ones behind its elements' energies and its competing phases."]}}